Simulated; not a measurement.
{"property": "capture of carriers at a defect's level", "host": "4H-SiC", "formula": "SiC", "space_group": "P6_3mc", "defect": "Ge on a site of Si next to a vacancy of Si", "symbol": "Ge_Si–v_Si", "level": "(-1/-2)", "lies_on": "the hexagonal site of Si and the hexagonal site of Si", "series": ["Capture at the levels of Ge_Si–v_Si in 4H-SiC", "Capture at the (-1/-2) level of Ge_Si in 4H-SiC, alone and with a neighbouring defect", "Capture at the (-1/-2) level of v_Si in 4H-SiC, alone and with a neighbouring defect"], "method": "Every value is calculated by DFT, and not measured, in our plane-wave PAW DFT code. Each is under its method's name: the screened hybrid HSE06; DD-r²SCAN, which is r²SCAN with a share of 1/ε∞ = 0.151 of unscreened exact exchange; the middle-range hybrid HISS; or plain r²SCAN, whose gap is too narrow. The cell has 160 sites, on r²SCAN's lattice, with a shifted 2×2×2 k-mesh and smooth cutoffs centred on 390 eV (HSE06, DD-r²SCAN, HISS and r²SCAN). Each charge's start came from a search of many sites, shapes and spins in r²SCAN and HSE06, on an earlier build. HSE06 relaxed those starts. To find two states that a downhill path joins, one charge's structure is then given the other charge and relaxed. Each method relaxed both states at those spins, and followed each along the line through the minima, with closed shells kept unpolarised. Lower electronic states were searched for at both minima's structures, and not at the other points. The points take a looser SCF tolerance than the default, which moved a test's energy by under 0.2 meV. Where the carrier leaves its orbital on the defect, the difference of the two curves is extended as a straight line. Levels have Kumagai and Oba's correction (Phys. Rev. B 89, 195205), and count from that method's own band edges. The ions beyond the cell are added, as a second vibration that a point charge displaces, to the relaxation energies, Huang–Rhys factors, light, barriers and cross-sections. Cross-sections follow Alkauskas, Yan and Van de Walle (Phys. Rev. B 90, 075202), on each method's anharmonic curves. All take HSE06's electron–phonon coupling with the bands within 26 meV of the edge, uncorrected for the cell's charge, and a point charge's Sommerfeld factor at HSE06's harmonic mean mass. That analysis is by our own code. There is no spin–orbit coupling, dispersion term, vibrational entropy or narrowing of the gap by vibrations.", "lab_check": {"result": "This kind missed most of the marks that were set before it was compared with measurements. Only its levels passed. The figures are HSE06's, mostly for Si, Ge and GaN, and no gate oxide or silicon nitride was checked.", "levels": "Passed in HSE06 and DD-r²SCAN, and missed in the other two. 55 of 57 were found, and missed by 0.13 eV on average (10% of the gap), and by up to 0.67. DD-r²SCAN's missed by 0.13, HISS's by 0.18 and r²SCAN's by 0.28. Differences within a host missed by 0.14 eV, which is 90% of their mean size, though those over 0.2 eV had the right sign in 93% of pairs. The only three in oxides (Ga₂O₃ and ZnO) were all about 0.4 eV too shallow (34 to 71% of their depth). HSE06's gaps of GaN and AlN are 8% too narrow, and the other hybrids' 5 to 16% too wide. Oxides' gaps may be further off.", "relaxation_energies": "Missed. 20 were too large by 0.17 eV on average (53% of the measured mean), as an offset and not a factor, and the other hybrids' were larger still. In GaN about 0.07 eV of that comes from how the measured ones are defined. Changes within a host were good to 28%, and those over 0.1 eV had the right sign in 96% of pairs. Ten phonon energies were 37% too low, largely as they leave out the ions beyond the cell.", "light": "Missed. All 16 energies were too low, by 0.45 eV on average (17%; DD-r²SCAN's missed by 12% and HISS's by 11%) and by up to 1.3 in ZnO, though changes over 0.2 eV within a host all had the right sign. Ten widths in GaN were within 11% on average, but their order was unreliable.", "cross_sections": "Missed badly. 30 of 44 got a value. The 16 that release under three times their relaxation energy were off by a median factor of 10, and by up to 10⁵. The other 14 were off by a median factor of about 6,000, and by up to 10¹⁰ or more, nearly all too low, as were all 7 at attractive centres.", "barriers": "Missed. The cross-sections' own had a value for only 11, which missed by 0.02 eV on average, or as much as their size. Of the 16 classical barriers on the curves, 8 were under 0.1 eV, and the rest were 0.12 to 2.3 eV. So a high barrier or a small cross-section here doesn't show that the real capture is slow."}, "known_error": "A random sample, of 69 levels of 25 defects, was repeated in HSE06 in a cell about twice as large, at one k-point. In gaps over 2 eV the levels moved by 0.3% of the gap on average, the relaxation energies by 1.5% of their mean and the barriers by 5% of theirs. In narrower gaps those were 1.3%, 7% and 27%, the last mostly in a few cases. Cross-sections typically moved under twofold, but at worst by over 10⁵ (in Ge). By the later, fuller set of those repeats, about one in nine distances between the minima, and one in seven Huang–Rhys factors, moved by 10% or more. Searching 26 crossings in all coordinates changed their barriers by about 20% of their mean, and lowered 5 by over 0.1 eV. In a small cell, VASP's HSE06 repeated 172 sums of the two relaxation energies to 0.3% of their mean in the wider gaps, and to 0.5% in the narrower. In one more it ended in another electronic state, and was 55% higher. A barrier that rests on an extended curve is rough. Searching 61 defects again, with three times the random moves, found a lower state at 7 of their 183 stable charges (4%).", "definitions": "Q is the mass-weighted distance along the straight line from the higher charge's minimum (x = 0) to the lower's (x = 1). A charge's relaxation energy is its energy at the other's structure above its own minimum. Its phonon energy is from the cell's curvature along Q about that minimum, and its Huang–Rhys factor counts the phonons in its relaxation. A barrier on the curves is the least classical energy at which the two states meet, with the carrier at its band's edge. Tunnelling or a crossing off the line can make a real activation energy far lower, and a repulsive centre's field adds to it. Marcus's is (released − λ)²/4λ, for the mean relaxation energy λ, where the two are within twofold. A capture is inverted if it releases more than the final charge's relaxation energy. Light's energies are vertical ones, between the level and that band's edge. They're given where they lie in the gap and both charges keep the carrier on the defect, and don't show that it glows. A width is at half height, for a Gaussian. It takes one vibration along the line for all those in the cell, and so is narrower than they would give wherever soft and stiff ones both take part. A cross-section is for direct capture by many phonons alone, into one final structure, and is the coefficient over √(3kT/m), with the density-of-states mass. It leaves out capture through excited or hydrogen-like states, other vibrations, Auger capture and light, so a real one can be far larger. The carrier is taken to be in its band, though many oxides trap holes by themselves. A host's atom between the sites, with an empty site beside it, has sometimes just swung aside by about 1 Å, with its bonds whole. A small v is a vacancy.", "notes_with_values_in_HSE06_unless_they_name_another_method": ["Some of these results are doubtful; see the notes after them."], "band_gap_eV": {"HSE06": 3.14, "DD-r²SCAN": 3.5, "HISS": 3.68, "r²SCAN": 2.61}, "level_above_valence_band_eV": {"HSE06": 2.49, "DD-r²SCAN": 2.66, "HISS": 2.86, "r²SCAN": 2.06}, "distance_between_the_minima_u½Å": {"HSE06": 0.8, "DD-r²SCAN": 0.83, "HISS": 0.89, "r²SCAN": 0.73}, "longest_move_of_an_atom_Å": {"HSE06": 0.06, "DD-r²SCAN": 0.07, "HISS": 0.07, "r²SCAN": 0.06}, "part_of_each_relaxation_energy_from_ions_beyond_the_cell_eV": 0.09, "states": [{"charge": -1, "net_spin_μB": 3, "structure_in_HSE06": "One Ge lies on a 4-fold site of Si, with 4 C at 1.90 to 1.98 Å. A 4-fold site of Si is empty, 3.05 Å from the Ge.", "relaxation_energy_eV": {"HSE06": 0.35, "DD-r²SCAN": 0.37, "HISS": 0.42, "r²SCAN": 0.31}, "phonon_energy_meV": {"HSE06": 58, "DD-r²SCAN": 58, "HISS": 58, "r²SCAN": 59}, "Huang_Rhys_factor": {"HSE06": 5.2, "DD-r²SCAN": 5.7, "HISS": 6.5, "r²SCAN": 4.6}}, {"charge": -2, "net_spin_μB": 2, "structure_in_HSE06": "One Ge lies on a 4-fold site of Si, with 4 C at 1.90 to 1.98 Å. A 4-fold site of Si is empty, 3.05 Å from the Ge.", "relaxation_energy_eV": {"HSE06": 0.35, "DD-r²SCAN": 0.38, "HISS": 0.45, "r²SCAN": 0.3}, "phonon_energy_meV": {"HSE06": 61, "DD-r²SCAN": 62, "HISS": 64, "r²SCAN": 61}, "Huang_Rhys_factor": {"HSE06": 5.0, "DD-r²SCAN": 5.5, "HISS": 6.3, "r²SCAN": 4.2}}], "electron_capture": {"reaction": "Ge_Si–v_Si(-1) + e⁻ → Ge_Si–v_Si(-2)", "centre": "repulsive", "energy_released_eV": {"HSE06": 0.65, "DD-r²SCAN": 0.84, "HISS": 0.82, "r²SCAN": 0.55}, "barrier_rests_on_an_extended_curve_in": "HSE06, DD-r²SCAN, HISS and r²SCAN", "barrier_on_the_curves_eV": {"HSE06": 0.08, "r²SCAN": 0.07}, "Marcus's_barrier_eV": {"HSE06": 0.07, "DD-r²SCAN": 0.14, "HISS": 0.08, "r²SCAN": 0.05}, "emitted_light_eV": {"HSE06": 0.31, "DD-r²SCAN": 0.46, "HISS": 0.37, "r²SCAN": 0.25}, "absorbed_light_that_frees_the_carrier_eV": {"HSE06": 1.0, "DD-r²SCAN": 1.22, "HISS": 1.24, "r²SCAN": 0.86}, "direct_multiphonon_cross_section_at_300_K_cm²": {"HSE06": 3.4e-18, "DD-r²SCAN": 1.1e-18, "HISS": 2.7e-18, "r²SCAN": 3.9e-18}, "its_range_among_the_hybrids_in_decades": 0.5, "in_HSE06": {"coupling_eV_per_u½Å": 0.024, "coupling_taken_at": "Ge_Si–v_Si(-2)", "Sommerfeld_factor_at_300_K": 0.014, "coefficient_at_300_K_cm³_per_s": 6.7e-11, "cross_section_cm²": {"150 K": 8.6e-19, "450 K": 7e-18}, "its_activation_energy_near_300_K_eV": 0.05}}, "hole_capture": {"reaction": "Ge_Si–v_Si(-2) + h⁺ → Ge_Si–v_Si(-1)", "centre": "attractive", "energy_released_eV": {"HSE06": 2.49, "DD-r²SCAN": 2.66, "HISS": 2.86, "r²SCAN": 2.06}, "barrier_rests_on_an_extended_curve_in": "r²SCAN", "barrier_on_the_curves_eV": {"HSE06": "over 2.5", "DD-r²SCAN": "over 2.5", "HISS": "over 2.5", "r²SCAN": "over 2.5"}, "Marcus's_barrier_eV": {"HSE06": "over 2.5", "DD-r²SCAN": "over 2.5", "HISS": "over 2.5", "r²SCAN": 2.49}, "emitted_light_eV": {"HSE06": 2.14, "DD-r²SCAN": 2.29, "HISS": 2.44, "r²SCAN": 1.75}, "its_width_at_0_K_eV": {"HSE06": 0.38, "DD-r²SCAN": 0.39, "HISS": 0.41, "r²SCAN": 0.36}, "absorbed_light_that_frees_the_carrier_eV": {"HSE06": 2.83, "DD-r²SCAN": 3.04, "HISS": 3.31, "r²SCAN": 2.36}, "doubts_on_the_cross_section": "In HSE06 the capture releases over three times its relaxation energy, where one vibration gives far too little, and other routes usually take over. An attractive centre often captures much faster through its hydrogen-like states.", "direct_multiphonon_cross_section_at_300_K_cm²": {"HSE06": "under 1e-24", "DD-r²SCAN": "under 1e-24", "HISS": "under 1e-24", "r²SCAN": "under 1e-24"}, "in_HSE06": {"coupling_eV_per_u½Å": 0.017, "coupling_taken_at": "Ge_Si–v_Si(-2)", "Sommerfeld_factor_at_300_K": 27.0}}, "agreement_between_methods": {"the_level_lies": {"in the gap's upper half": "HSE06, DD-r²SCAN, HISS and r²SCAN"}, "the_lower_barrier_on_the_curves_is": {"the electron's": "HSE06, DD-r²SCAN, HISS and r²SCAN"}, "the_electron's_capture_is": {"inverted": "HSE06, DD-r²SCAN, HISS and r²SCAN"}, "the_hole's_capture_is": {"inverted": "HSE06, DD-r²SCAN, HISS and r²SCAN"}, "range_of_λ_among_the_hybrids_as_percent_of_its_mean": 23}, "atoms_in_HSE06": {"orbital_that_takes_the_carrier": "By Löwdin's projections at x = 0.5 and one k-point, which can make like atoms differ, it has 44% on C7 (mostly p) and 25% on C5 (mostly p), and 5% on the half of the atoms that is furthest from the defect.", "bonds_and_near_distances_that_change_most_Å_from_-1_to_-2": ["C1–C6 3.330 → 3.381", "C7–Si3 1.832 → 1.784", "Si6–C7 1.833 → 1.784", "C5–Si5 1.838 → 1.793", "C7–Si4 1.832 → 1.798", "Si2–C5 1.833 → 1.805", "Si1–C5 1.833 → 1.806", "C7–C5 3.339 → 3.314"], "shortest_distances_between_a_vacancy's_neighbours_Å": ["C–C 3.26 → 3.24 (3.08 in the perfect crystal)", "C–C 3.34 → 3.31 (3.09 in the perfect crystal)", "C–C 3.33 → 3.32 (3.08 in the perfect crystal)", "C–C 3.34 → 3.34 (3.09 in the perfect crystal)", "C–C 3.35 → 3.34 (3.09 in the perfect crystal)", "C–C 3.33 → 3.38 (3.08 in the perfect crystal)"], "columns": "atom | place at x = 0, in Å from the defect's middle | move to x = 1, in Å | moments at x = 0 and 1, in μB | Bader charges likewise", "nearest_atoms": ["Ge1 | -1.52 0.00 0.00 | 0.01 0.00 0.01 | 0.04 0.04 | 1.60 1.60", "C1 | -0.07 -1.00 -0.71 | -0.02 -0.02 -0.02 | 0.50 0.54 | -2.03 -1.98", "C2 | -1.55 1.84 -0.66 | 0.00 0.00 0.00 | 0.00 0.00 | -2.57 -2.57", "C3 | -1.56 0.00 1.96 | 0.00 0.00 0.01 | 0.00 0.00 | -2.57 -2.56", "C4 | -3.15 -0.92 -0.65 | 0.00 0.00 0.00 | 0.03 0.03 | -2.57 -2.57", "C5 | 3.19 -0.96 -0.68 | -0.04 0.02 -0.01 | 0.48 0.17 | -2.38 -2.66", "C6 | 1.52 1.93 -0.68 | 0.00 0.03 -0.02 | 0.49 0.53 | -2.37 -2.31", "C7 | 1.52 0.00 2.05 | -0.02 0.01 -0.03 | 0.48 0.06 | -2.37 -2.75", "Si1 | 4.59 0.00 0.00 | -0.04 -0.03 -0.02 | 0.04 0.02 | 2.87 2.86", "Si2 | 3.05 -2.66 0.00 | 0.00 0.04 -0.02 | 0.04 0.02 | 2.87 2.86", "Si3 | 1.52 1.77 2.50 | -0.01 -0.05 0.01 | 0.05 0.01 | 2.87 2.87", "Si4 | 3.06 -0.89 2.50 | -0.06 0.03 -0.01 | 0.05 0.01 | 2.87 2.87", "Si5 | 3.06 -0.89 -2.51 | 0.01 -0.01 0.03 | 0.04 0.01 | 2.88 2.88", "Si6 | -0.01 -0.90 2.52 | 0.04 0.03 0.01 | 0.05 0.01 | 2.88 2.87"]}, "curves_in_HSE06": {"columns": "x | Q in u½Å | the cell's energy in eV above its own minimum, of Ge_Si–v_Si(-1) | of Ge_Si–v_Si(-2). Brackets mark a point that the curve leaves out, as one charge's electrons are changing their state there or before it, and a dash one that wasn't obtained.", "points": ["-3.25 | -2.59 | 2.595 | –", "-2.38 | -1.89 | 1.398 | –", "-1.55 | -1.23 | 0.598 | –", "-0.74 | -0.59 | 0.137 | (0.429)", "0.00 | 0.00 | 0.000 | 0.259", "0.25 | 0.20 | 0.016 | 0.150", "0.50 | 0.40 | 0.064 | 0.068", "0.75 | 0.60 | 0.145 | 0.017", "1.00 | 0.80 | 0.259 | 0.000", "1.71 | 1.37 | 0.777 | 0.147", "2.43 | 1.94 | 1.600 | 0.610", "3.15 | 2.51 | 2.733 | 1.409", "3.89 | 3.10 | 4.240 | 2.607"]}, "host_crystal": {"primitive_cell_Å": ["3.0779 0.0000 0.0000", "-1.5390 2.6655 0.0000", "0.0000 0.0000 10.0772"], "supercell_matrix": [[0, 4, 0], [2, -1, -1], [-5, -2, 0]], "nearest_image_Å": 12.3, "means_over_directions_in_r²SCAN": {"optical_permittivity": 6.64, "static_permittivity": 10.0, "mean_longitudinal_optical_phonon_meV": 121}, "masses_of_one_band_and_valley_in_HSE06": {"electron": {"density_of_states": 0.35, "harmonic_mean": 0.34}, "hole": {"density_of_states": 1.6, "harmonic_mean": 0.68}}}, "notes_on_the_results": {"notes_with_values_in_HSE06_unless_they_name_another_method": ["This Ge_Si–v_Si(-2) lies 0.05 eV above the lowest that was found at that charge, which lies on the quasi-cubic site of Si and the quasi-cubic site of Si. The level between the two charges' lowest states, which needs a change of site, is at 2.44 eV from the valence band's edge.", "In the search for starts Ge_Si–v_Si(-2) had another spin within 0.1 eV, so its spin is undecided.", "In the search for starts this pair at -1 and -2 lay above its separated parts at every Fermi level, so there it isn't bound, and would last only while they can't move."]}, "run_times": ["HSE06 relaxation and search for lower electronic states in our DFT code, 3 runs (159 atoms): 36 to 42 s each on one H100.", "HSE06 in our DFT code: both charges' relaxations, the points of both curves, and the searches for lower electronic states (159 atoms): 208 s on one H100.", "HSE06 relaxation of the perfect supercell, and band edges in the primitive cell, in our DFT code (160 atoms): 12 s on one H200.", "HSE06 electron–phonon couplings with the band edges in our DFT code (159 atoms): 77 s on one H100.", "DD-r²SCAN in our DFT code: both charges' relaxations, the points of both curves, and the searches for lower electronic states (159 atoms): 264 s on one H100.", "DD-r²SCAN relaxation of the perfect supercell, and band edges in the primitive cell, in our DFT code (160 atoms): 15 s on one H100.", "HISS in our DFT code: both charges' relaxations, the points of both curves, and the searches for lower electronic states (159 atoms): 244 s on one H100.", "HISS relaxation of the perfect supercell, and band edges in the primitive cell, in our DFT code (160 atoms): 33 s on one H200.", "r²SCAN in our DFT code: both charges' relaxations, the points of both curves, and the searches for lower electronic states (159 atoms): 1,231 s on 32 vCPUs (AMD EPYC 9755).", "r²SCAN relaxation of the perfect supercell, and band edges in the primitive cell, in our DFT code (160 atoms): 17 s on 32 vCPUs (AMD EPYC)."]}